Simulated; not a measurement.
{"material": "amorphous SiO₂/largely crystalline HfO₂ with an oxide layer of 50% In and 50% Nd", "family": "dipole layers between amorphous silica and largely crystalline hafnia", "design": {"dopant": "Nd", "codopant": "In", "share": 50}, "added_cations_1e14_per_cm2": {"In": 3.63, "Nd": 3.63}, "method": "Learned potentials made this structure. NEP89 quenched the two films, and PET-MAD relaxed them, and then, with every mass set to 25 u, melted the middle of the stack at 5000 K, held it at 3200 K for 4.5 ps, cooled it to 1400 K in 9 ps and then to 100 K, and relaxed it. r²SCAN in our DFT code at 500 eV (PAW, Γ point, dipole correction) then relaxed it for up to 12 steps, towards 0.12 eV/Å. Atoms tagged 0 stayed where the potentials put them, and those tagged 2 moved as one body. The undoped stacks' and crystalline oxides' values were calculated beforehand in our DFT code, with the same PAW files. A threshold shift is the vacuum step of a blank, which is the same stack with a layer of HfO₂, less this stack's. The learned potential is poor for open 4f shells, so it melted La in place of Nd, and only the DFT relaxation tells the two apart. There Nd is trivalent, with its 4f electrons held in the core, so their levels are left out of the gap.", "check_against_measurements": "This method missed its check: for six elements, differences between mean shifts were 0.32 V off, where 0.25 was allowed and predicting no change gives 0.44. That supports a large change's direction, and not its size. The other quantities are unchecked. No measured shift was compared for In. No measured shift was compared for Nd.", "limits": "There is no silicon channel, gate metal or fixed charge, and the layer was put at the interface by hand. The potentials have no explicit long-range electrostatics. PET-MAD's energies favour large dipoles more than r²SCAN's do, so it probably exaggerates differences between layers. The slab's free faces can set its gap. The melt's height is fixed by an assumed volume for each oxide, which the added thickness mostly repeats.", "note": "This is one small glass. Its step scatters from glass to glass by 0.6 to 1.2 V, depending on the layer, so only the mean of many is a prediction. A state's shares are as our DFT code divides it among the atoms, and another division would give other shares.", "caution": "Some of these results are doubtful; see the notes after them.", "zero_of_the_shifts": "The blank only adds HfO₂ to HfO₂, which should shift nothing, yet its vacuum step lies 0.26 ± 0.05 V from that of the stack with no layer, for an unknown cause. So the zero of these shifts is unsure by about that much, and those from the blank were mostly more negative than the measured ones.", "threshold_shift_of_all_cells_V": {"mean": -0.443, "standard_error": 0.072, "cells": 127, "mean_from_the_stack_with_no_layer": -0.181}, "r2SCAN": {"vacuum_step_hafnia_less_silica_eV": -1.564, "slab_gap_eV": 3.798, "highest_filled_state_shares": {"O": 0.95, "Si": 0.0, "Hf": 0.01, "In": 0.02, "Nd": 0.01}, "lowest_empty_state_shares": {"O": 0.4, "Si": 0.0, "Hf": 0.59, "In": 0.01, "Nd": 0.01}, "threshold_shift_V": 0.044, "largest_force_left_eV_per_angstrom": 0.745, "dopants": {"In": {"effective_coordination_number": 4.76, "oxygen_bond_angstrom": 2.117, "share_of_its_oxygens_on_Si": 0.44, "share_of_its_oxygens_on_Hf": 0.44}, "Nd": {"effective_coordination_number": 4.76, "oxygen_bond_angstrom": 2.38, "share_of_its_oxygens_on_Si": 0.27, "share_of_its_oxygens_on_Hf": 0.53}}, "Si_O_Si_bridges": 44, "oxygens_on_one_Si": 9, "O_O_bonds": 0}, "structure_from_the_learned_potentials": {"cell_angstrom": [10.5, 10.5, 29.0], "elements": "O Si O Si O O O Si O O Si Si O O Si Si O Si O Si O O O O O O Si O O Si Si O Si O O O O O O O O O Si O Si Si Si Si O O O O O O O O Si Si O O O O Si Si O O Si O O O O Si O O Hf O Hf O O O O O O O Hf Hf O Hf O O O O O O O O O O O Hf O Hf O O O Hf Hf O Hf O Hf O O O O Hf O O O O O Hf Hf Hf O Hf O Hf O O O O O Hf Hf O Hf Hf Hf O Hf O Hf O O O O In O O In O O O Nd Nd In O Nd O O Nd O In", "tags": "10011010111001110001011000111001110010000001100101111000100010110011111012112111111111122212211122222221211122212221212122211111222121122221112211111111111111111111", "positions_angstrom": [[5.867, 1.08, 12.132], [8.084, 5.656, 6.464], [2.458, 1.23, 7.66], [0.666, 1.516, 11.876], [4.026, 6.02, 9.768], [4.621, 7.228, 5.369], [2.52, 3.068, 9.708], [8.967, 0.831, 7.048], [3.988, 7.122, 12.096], [5.725, 7.994, 10.19], [2.936, 3.346, 11.23], [7.81, 8.662, 6.665], [7.625, 8.585, 8.298], [8.512, 6.656, 10.59], [3.071, 6.285, 11.052], [6.569, 9.144, 9.415], [8.011, 5.58, 8.092], [2.859, 3.557, 5.631], [8.404, 7.239, 6.137], [8.21, 6.38, 12.183], [5.014, 1.647, 7.106], [8.99, 7.308, 13.22], [9.912, 2.556, 11.772], [6.356, 9.006, 6.033], [0.539, 3.223, 7.828], [4.599, 8.04, 7.832], [5.901, 2.374, 11.162], [9.242, 4.284, 9.952], [6.591, 6.564, 12.234], [5.016, 5.669, 5.783], [3.93, 6.607, 8.258], [7.234, 9.949, 10.681], [1.224, 7.402, 9.072], [2.615, 4.872, 11.686], [9.648, 1.973, 6.099], [4.716, 5.544, 7.361], [9.789, 9.411, 10.803], [10.43, 6.488, 8.816], [6.643, 5.344, 5.699], [5.637, 10.237, 8.622], [2.336, 6.854, 8.016], [2.965, 3.714, 7.242], [6.07, 1.26, 8.254], [7.295, 3.12, 11.468], [5.502, 7.639, 11.767], [10.417, 3.417, 6.31], [4.815, 8.59, 6.303], [3.705, 5.823, 16.57], [9.85, 0.458, 8.342], [0.926, 0.832, 10.413], [7.84, 10.156, 13.363], [0.398, 0.544, 13.124], [1.779, 7.129, 10.595], [3.967, 4.629, 5.036], [7.546, 1.38, 7.606], [0.984, 8.976, 8.908], [6.71, 10.191, 12.212], [3.644, 0.997, 6.518], [3.87, 9.921, 6.088], [9.304, 4.615, 6.079], [2.05, 2.394, 12.21], [1.226, 3.705, 5.327], [9.052, 5.786, 9.331], [8.828, 3.662, 11.386], [8.76, 9.914, 6.26], [3.258, 1.998, 5.271], [0.066, 10.155, 9.616], [5.602, 9.038, 12.59], [5.872, 2.157, 9.571], [8.77, 4.855, 12.503], [10.478, 5.269, 18.018], [2.073, 2.758, 8.194], [1.609, 7.819, 20.329], [3.311, 9.147, 22.142], [8.62, 4.048, 18.205], [6.777, 7.712, 18.225], [1.559, 8.033, 22.428], [6.498, 10.128, 18.82], [1.365, 0.192, 19.736], [6.566, 5.241, 14.557], [8.865, 0.087, 19.527], [5.893, 2.035, 15.132], [5.12, 2.23, 20.188], [1.456, 9.702, 16.756], [3.208, 1.346, 19.813], [3.294, 6.454, 19.851], [5.483, 9.682, 16.212], [10.31, 0.12, 23.531], [8.558, 4.218, 23.957], [5.057, 4.217, 23.964], [3.367, 2.68, 18.336], [8.561, 1.412, 23.906], [1.561, 9.472, 23.954], [5.066, 7.705, 20.272], [2.442, 6.314, 15.702], [8.619, 5.302, 19.809], [10.309, 9.148, 22.141], [8.558, 9.47, 23.956], [5.059, 6.66, 23.907], [3.311, 5.367, 23.533], [10.306, 1.37, 21.946], [3.311, 0.117, 23.533], [1.556, 6.661, 23.9], [8.565, 2.578, 20.324], [1.555, 1.413, 23.903], [10.26, 1.432, 19.878], [10.352, 6.495, 19.776], [3.246, 7.821, 18.293], [6.809, 0.118, 23.533], [3.312, 3.898, 22.142], [8.558, 2.782, 22.431], [8.728, 1.908, 14.999], [6.805, 3.898, 22.143], [3.311, 1.371, 21.951], [5.06, 9.468, 23.96], [1.519, 3.865, 18.279], [6.804, 6.621, 21.951], [8.707, 10.282, 16.738], [6.807, 9.149, 22.141], [1.55, 2.646, 20.212], [10.309, 6.62, 21.946], [8.558, 8.033, 22.43], [6.808, 5.366, 23.535], [1.733, 9.098, 18.594], [1.559, 5.309, 19.975], [8.456, 8.948, 18.183], [4.859, 6.999, 16.558], [5.087, 8.894, 17.958], [1.562, 4.219, 23.956], [3.31, 6.621, 21.949], [5.063, 1.411, 23.909], [3.164, 5.298, 18.074], [8.56, 6.659, 23.9], [5.136, 3.797, 18.429], [6.789, 6.457, 19.83], [10.31, 3.896, 22.141], [5.059, 8.03, 22.432], [1.561, 2.782, 22.429], [10.31, 5.367, 23.53], [8.486, 7.784, 20.249], [7.007, 1.261, 19.774], [3.696, 10.246, 18.777], [5.058, 2.78, 22.433], [6.808, 1.372, 21.949], [8.565, 7.542, 16.473], [1.613, 3.234, 16.348], [4.999, 5.122, 19.938], [7.163, 0.375, 15.441], [4.52, 3.15, 11.569], [6.74, 5.148, 18.103], [9.861, 9.197, 12.875], [10.225, 2.588, 18.199], [8.662, 4.581, 16.306], [2.636, 0.787, 14.93], [2.797, 9.03, 14.984], [0.283, 1.221, 15.786], [7.462, 3.486, 14.862], [0.726, 8.405, 14.313], [3.674, 2.669, 14.907], [6.898, 2.634, 18.267], [10.383, 8.087, 18.414], [10.36, 6.559, 15.618], [4.562, 4.387, 16.403], [6.887, 6.324, 16.245]]}, "structure_after_r2SCAN": {"cell_angstrom": [10.5, 10.5, 29.0], "elements": "O Si O Si O O O Si O O Si Si O O Si Si O Si O Si O O O O O O Si O O Si Si O Si O O O O O O O O O Si O Si Si Si Si O O O O O O O O Si Si O O O O Si Si O O Si O O O O Si O O Hf O Hf O O O O O O O Hf Hf O Hf O O O O O O O O O O O Hf O Hf O O O Hf Hf O Hf O Hf O O O O Hf O O O O O Hf Hf Hf O Hf O Hf O O O O O Hf Hf O Hf Hf Hf O Hf O Hf O O O O In O O In O O O Nd Nd In O Nd O O Nd O In", "tags": "10011010111001110001011000111001110010000001100101111000100010110011111012112111111111122212211122222221211122212221212122211111222121122221112211111111111111111111", "positions_angstrom": [[6.04, 1.141, 12.156], [8.084, 5.656, 6.464], [2.458, 1.23, 7.66], [0.694, 1.49, 11.707], [4.053, 6.064, 9.78], [4.621, 7.228, 5.369], [2.588, 3.153, 9.678], [8.967, 0.831, 7.048], [4.012, 7.302, 12.057], [5.704, 8.066, 10.15], [2.931, 3.421, 11.218], [7.81, 8.662, 6.665], [7.625, 8.585, 8.298], [8.532, 6.47, 10.696], [3.109, 6.378, 11.059], [6.585, 9.169, 9.39], [8.011, 5.58, 8.092], [2.859, 3.557, 5.631], [8.404, 7.239, 6.137], [8.212, 6.214, 12.391], [5.014, 1.647, 7.106], [9.265, 7.269, 13.099], [9.785, 2.274, 11.484], [6.356, 9.006, 6.033], [0.539, 3.223, 7.828], [4.599, 8.04, 7.832], [5.93, 2.402, 11.14], [9.326, 4.193, 9.769], [6.594, 6.597, 12.106], [5.016, 5.669, 5.783], [3.93, 6.607, 8.258], [7.278, 9.997, 10.603], [1.217, 7.402, 9.064], [2.741, 4.953, 11.733], [9.648, 1.973, 6.099], [4.716, 5.544, 7.361], [9.783, 9.51, 10.726], [10.43, 6.488, 8.816], [6.643, 5.344, 5.699], [5.637, 10.237, 8.622], [2.336, 6.854, 8.016], [2.965, 3.714, 7.242], [6.07, 1.26, 8.254], [7.284, 3.251, 11.33], [5.567, 7.71, 11.715], [10.417, 3.417, 6.31], [4.815, 8.59, 6.303], [4.588, 6.194, 15.866], [9.85, 0.458, 8.342], [1.078, 0.819, 10.274], [8.128, 10.18, 13.156], [0.627, 0.498, 12.961], [1.78, 7.145, 10.59], [3.967, 4.629, 5.036], [7.546, 1.38, 7.606], [0.984, 8.976, 8.908], [6.88, 10.233, 12.156], [3.644, 0.997, 6.518], [3.87, 9.921, 6.088], [9.304, 4.615, 6.079], [1.888, 2.564, 12.093], [1.226, 3.705, 5.327], [9.054, 5.766, 9.351], [8.891, 3.557, 11.174], [8.76, 9.914, 6.26], [3.258, 1.998, 5.271], [0.113, 10.182, 9.559], [5.731, 9.106, 12.565], [5.81, 2.154, 9.564], [9.06, 4.666, 12.352], [11.387, 5.591, 17.334], [2.073, 2.758, 8.194], [2.544, 8.187, 19.628], [4.219, 9.543, 21.409], [9.508, 4.37, 17.552], [7.65, 8.088, 17.519], [2.466, 8.429, 21.694], [7.332, 10.508, 18.18], [2.26, 0.577, 19.038], [7.502, 5.643, 13.978], [9.731, 0.47, 18.871], [6.648, 2.45, 14.806], [6.004, 2.64, 19.45], [2.182, 9.987, 16.085], [4.113, 1.727, 19.075], [4.188, 6.816, 19.13], [6.274, 10.084, 15.62], [11.217, 0.516, 22.797], [9.466, 4.614, 23.223], [5.964, 4.613, 23.231], [4.285, 2.975, 17.513], [9.468, 1.808, 23.172], [2.469, 9.868, 23.221], [5.952, 8.089, 19.535], [3.28, 6.681, 15.07], [9.505, 5.694, 19.096], [11.216, 9.543, 21.408], [9.465, 9.865, 23.223], [5.966, 7.056, 23.174], [4.218, 5.763, 22.799], [11.214, 1.766, 21.212], [4.219, 0.512, 22.8], [2.464, 7.057, 23.166], [9.482, 2.995, 19.579], [2.462, 1.809, 23.17], [11.153, 1.782, 19.153], [11.271, 6.838, 19.083], [4.098, 8.155, 17.56], [7.717, 0.514, 22.799], [4.219, 4.294, 21.408], [9.465, 3.178, 21.697], [9.45, 2.183, 14.507], [7.713, 4.294, 21.41], [4.218, 1.766, 21.217], [5.967, 9.864, 23.226], [2.424, 4.19, 17.557], [7.711, 7.017, 21.217], [9.612, 10.601, 16.14], [7.714, 9.545, 21.407], [2.473, 3.035, 19.46], [11.216, 7.016, 21.213], [9.465, 8.429, 21.697], [7.715, 5.762, 22.801], [2.618, 9.468, 17.903], [2.468, 5.675, 19.276], [9.388, 9.255, 17.558], [5.743, 7.362, 15.854], [5.928, 9.25, 17.315], [2.469, 4.615, 23.223], [4.218, 7.017, 21.216], [5.97, 1.807, 23.176], [4.083, 5.616, 17.376], [9.468, 7.054, 23.167], [6.033, 4.174, 17.667], [7.674, 6.816, 19.112], [11.218, 4.292, 21.408], [5.966, 8.426, 21.698], [2.468, 3.178, 21.696], [11.218, 5.763, 22.796], [9.344, 8.168, 19.548], [7.901, 1.632, 19.062], [4.538, 10.594, 18.089], [5.966, 3.176, 21.7], [7.715, 1.768, 21.216], [9.581, 7.808, 15.968], [2.446, 3.582, 15.644], [5.909, 5.492, 19.198], [7.927, 0.77, 15.038], [4.506, 3.094, 11.645], [7.642, 5.507, 17.361], [10.124, 9.115, 12.706], [11.122, 2.911, 17.471], [9.568, 4.85, 15.638], [3.288, 0.958, 14.198], [3.342, 9.198, 14.221], [1.039, 1.458, 15.161], [8.227, 3.774, 14.378], [1.327, 8.351, 13.678], [4.402, 2.804, 14.521], [7.806, 2.988, 17.541], [11.29, 8.454, 17.84], [11.238, 6.581, 15.028], [5.43, 4.776, 15.645], [7.805, 6.841, 15.601]]}, "notes_on_the_results": {"known_limit": "Where our DFT code holds a lanthanide's 4f shell in the core, it uses pslibrary's PAW files with an added f projector. That projector was set by agreement with VASP, so a repeat in VASP isn't wholly independent. "}, "run_times": ["melt and quench of 2 cells with the learned potential PET-MAD, 64 runs (164 atoms): 2,757 to 4,960 s each on 4 vCPUs (AMD EPYC, Intel Xeon).", "r²SCAN relaxation in our DFT code, 127 runs (164 atoms): 118 to 1,465 s each on 16 vCPUs (AMD EPYC, Intel Xeon).", "HSE06 single point in our DFT code, 4 runs (164 atoms): 840 to 1,235 s each on 16 vCPUs (Intel Xeon)."]}